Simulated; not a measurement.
{"formula": "PbBi2NiO6", "space_group": "R3", "property": "orbital make-up of the electronic states", "method": {"name": "r²SCAN+U (U = 2.4 eV on Ni), with Löwdin's projections of the states", "program": "our DFT code", "known_error": "In our tests on eleven compounds of Cr to Ni, VASP's U, which acts on other orbitals than our DFT code's, gave the d states 1 to 9 points more of the valence edge, in one made the lowest empty state another band's, and moved the d states' centre up by up to 0.4 eV and the anion's p down by up to 0.6 in the five where those were compared, while another choice of orbitals often changes a share by 10 to 60% of itself."}, "notes": ["Our DFT code projects the states on free atoms' orbitals, made orthogonal by Löwdin's method, and our own script averages over energy, so counts and shares are approximate.", "A shell's centre is the mean energy of the middle 80% of its filled states, over all its element's atoms, and its marks are the means around their 10% and 90% points. Its count includes its share of the bonds, so a formally empty shell has one too.", "What a shell has below the lowest energy that is counted, as in the 2s bands of N, O and F, is left out, so its count can be short.", "Energies are from the valence-band top, and states are counted down to −12 eV, or −17 for Pb 6s and Bi 6s. A shell may have gaps between its marks, so its centre is a mean and needn't be a level. Weight in a distant band can pull a mark far out, and the centre too.", "The U lowers the filled states of the shell that it acts on and raises the empty ones, so these figures depend on its size.", "The shares of the highest filled and the lowest empty state are means over any states that are degenerate with them. Those within 0.3 eV can differ, since a flatter band nearby can outweigh that state.", "The rest of the states lies in shells that aren't named, such as most elements' outer s, or in no orbital, as between the atoms. Most metals' empty p shells aren't projected on, so their neighbours' counts and shares take in part of that weight.", "These states are calculated without spin–orbit coupling, which would split Bi 6p and Pb 6p.", "The remaining notes are on the crystal's structure and ground state.", "In our tests on oxides of divalent Mn or Ni, the gap in r²SCAN with a U was mostly too narrow, by up to 1.8 eV.", "r²SCAN+U can choose the wrong magnetic order, or give one to a crystal that really has none."], "structure": {"cell": {"a": 5.798, "c": 14.349}, "sites": [["Pb", "3a", 0, 0, 0], ["Bi", "3a", 0, 0, 0.2188], ["Bi", "3a", 0, 0, 0.7218], ["Ni", "3a", 0, 0, 0.5041], ["O", "9b", 0.0263, 0.6031, 0.7751], ["O", "9b", 0.0388, 0.4319, 0.2713]], "relaxed_in": "r²SCAN+U (U = 2.4 eV on Ni)", "starting_structure": "a calculated one from the Alexandria database"}, "values": {"filled_shells": {"Pb 6s": {"electrons_per_atom": 1.0, "centre_eV": -7.42, "lower_mark_eV": -8.2, "upper_mark_eV": -4.3}, "Pb 6p": {"electrons_per_atom": 0.9, "centre_eV": -3.98, "lower_mark_eV": -5.9, "upper_mark_eV": -1.7}, "Bi 6s": {"electrons_per_atom": 1.8, "centre_eV": -8.34, "lower_mark_eV": -9.8, "upper_mark_eV": -0.8}, "Bi 6p": {"electrons_per_atom": 1.3, "centre_eV": -3.46, "lower_mark_eV": -5.0, "upper_mark_eV": -1.4}, "Ni 3d": {"electrons_per_atom": 8.2, "centre_eV": -2.72, "lower_mark_eV": -5.0, "upper_mark_eV": -0.9}, "O 2p": {"electrons_per_atom": 5.0, "centre_eV": -2.54, "lower_mark_eV": -5.5, "upper_mark_eV": -0.5}}, "shares_within_0.3_eV_of_the_valence_band_top_percent": {"O 2p": 75, "Bi 6s": 11, "Ni 3d": 9, "Bi 6p": 3, "the rest": 2}, "shares_within_0.3_eV_of_the_conduction_band_bottom_percent": {"O 2p": 44, "Pb 6s": 31, "Ni 3d": 9, "Bi 6p": 6, "Bi 6s": 1, "Pb 6p": 1, "the rest": 9}, "shares_of_the_highest_filled_state_percent": {"O 2p": 79, "Bi 6s": 11, "Ni 3d": 7, "Bi 6p": 1, "the rest": 2}, "shares_of_the_lowest_empty_state_percent": {"O 2p": 51, "Pb 6s": 33, "Bi 6s": 4, "the rest": 11}}, "ground_state": {"method": "r²SCAN+U", "program": "our DFT code", "energy_above_hull_meV_per_atom": 51, "magnetic_order": "antiferromagnetic"}, "run_times": {"this_property": ["Our DFT code, r²SCAN+U single point with density of states (20 atoms, 75 k-points, 700-point k-mesh for the density of states, spin-polarised): 11 min on 16 vCPUs (Intel Xeon)."]}}